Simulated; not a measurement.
{"formula": "CsAsSe2", "space_group": "Pbca", "property": "point defect", "of": {"defect": "interstitial As"}, "method": {"name": "r²SCAN+rVV10 supercell at one k-point, searched from several starting structures in PBEsol, corrected for its size, and set against HSE06's band edges", "program": "VASP 6.6.1, with our DFT code for the band edges and the permittivity, and pydefect 0.10.1 for the correction"}, "notes": ["Charges from +3 to −1 were calculated, in a supercell of 64 atoms whose images lie 11.8 Å apart. There, at one mean-value k-point, away from Γ, VASP relaxed 19 defect structures with PBEsol, and then, with r²SCAN+rVV10, the best at each charge that the defect held. A relaxation stops, often at its first step in the second functional, once it is predicted to gain under 4 meV more in the first or 8 meV in the second, and that gain is counted. One that runs out of steps may have up to 50 meV left. The size correction (after Kumagai and Oba) uses a static permittivity of 6.9 to 9.1 by axis.", "The remaining notes are on the crystal's structure and ground state.", "A real form can lie above another if it is made at high pressure or temperature. DFT can also misrank two forms, as r²SCAN puts rutile above anatase, and hcp Co above bcc.", "The gap in r²SCAN+rVV10 is typically 20 to 30% too narrow, by our tests."], "caution": "Some of these results are doubtful; see the notes after them.", "structure": {"cell": {"a": 6.806, "b": 9.651, "c": 16.533}, "sites": [["Cs", "8c", 0.1352, 0.1953, 0.0767], ["As", "8c", 0.2379, 0.0294, 0.2847], ["Se", "8c", 0.0155, 0.6323, 0.7153], ["Se", "8c", 0.1353, 0.029, 0.4184]], "relaxed_in": "r²SCAN+rVV10", "starting_structure": "a measured one from the Crystallography Open Database"}, "values": {"host_band_gap_eV": 2.0, "stable_charges": [1, -1], "further_charges_may_be_stable": true, "transition_levels": [{"charges": "+1/-1", "above_valence_band_eV": 0.81, "below_conduction_band_eV": 1.19}], "formation_energy_with_fermi_level_at_valence_band_top_eV": {"+3": 1.65, "+2": 1.32, "+1": 0.82, "-1": 2.43}, "formation_energy_with_fermi_level_in_mid_gap_eV": 1.43, "growth_for_these_energies": {"favours_the_defect": "most", "chemical_potentials_from_elements_at_0_K_eV": {"As": -0.06}, "in_equilibrium_with": ["solid CsAs₂Se₃ from the Materials Project", "solid Cs₅As₅Se₉ from the Materials Project"]}, "opposite_growth": {"chemical_potentials_from_elements_at_0_K_eV": {"As": -0.33}, "in_equilibrium_with": ["solid Cs₃AsSe₄ from the Materials Project", "solid CsAsSe₃ from Alexandria"], "adds_to_formation_energy_eV": 0.27}}, "ground_state": {"method": "r²SCAN+rVV10", "program": "our DFT code", "energy_above_hull_meV_per_atom": 7, "magnetic_order": "none"}, "notes_on_the_results": {"notes": ["From another starting structure this defect rearranged the whole cell, so a lower form exists, its energies are upper limits, and its levels may be wrong.", "Aligned by the mean electrostatic potential, HSE06's valence-band top lies 0.20 eV below r²SCAN+rVV10's, and its conduction-band bottom 0.25 eV above r²SCAN+rVV10's, whose gap is 1.54 eV with the supercell's settings. Unless it is said below, a deep level stays put while those edges move, so its depth changes by that edge's shift.", "The level (+1/−1) is where those two charges cross, but the charge 0 may be stable between them, since the search for a trapped hole found only one that has at most a quarter of its orbital on any one atom, and whose depth this method can't give. Such a carrier can still be a small polaron that one atom shares with its neighbours. By r²SCAN or r²SCAN+rVV10, with the self-interaction taken out, most that we examined had over two thirds of their orbital on seven atoms. The charge of +1 may not be stable at all, since the state at a charge of 0 may lie lower.", "At a charge of +1, it has 2 Se at 2.33 to 2.52 Å and 1 As at 2.43 Å, and one Se atom has moved 1.3 Å away from it. At a charge of −1, it has 1 Se at 2.32 Å and 2 As at 2.47 Å, and one Se atom has moved 1.6 Å away from it.", "From its element at 0 K, whatever else that would form, it costs 0.06 eV less.", "These further numbers aren't settled. A state at a charge of 0 isn't counted, since a carrier might trap itself more deeply. If it is counted, then by r²SCAN+rVV10's own states, at +3, +2, +1, 0 and −1, the metastable (0/−1) lies 0.76 eV above the valence-band top. At a charge of 0 the search for a trapped hole found one that is bound by 0.97 eV, but only 22% of it lies on its leading atom. The distortion that traps the hole costs 0.25 eV, so that its light would peak at 0.78 eV.", "The size correction reaches 1.8 eV, so the energy at a charge of +3 is less sure. Only its likeliest places were calculated, so a lower one may have been missed. Only the nearest neighbours are listed, so longer bonds may be left out.", "The remark that a lower form exists rests on a run at a charge of +5, beyond the charges that were calculated here. So a further charge may be stable, but that doesn't show a lower form at any of these.", "The remaining notes are on the crystal's structure and ground state.", "The crystal lies 7 meV per atom above another structure of this formula, a measured one (COD 2208447) in space group P2_1/c."], "on_the_method": {"known_error": "This sort of defect wasn't checked systematically, but donors' levels deeper than 0.1 eV were 0.4 eV from measured ones on average, and anion vacancies' 0.6 eV; formation energies were 0.5 eV off for Schottky and Frenkel pairs, nearly all in halides, and a like calculation of neutral oxygen vacancies was 0.8 eV off."}}, "run_times": {"this_property": ["Our DFT code, r²SCAN single point (32 atoms, 12 k-points): 24 s on 4 vCPUs (AMD EPYC).", "Our DFT code, r²SCAN single point (32 atoms, 40 k-points): 21 s on 16 vCPUs (AMD EPYC).", "Our DFT code, r²SCAN single point with band energies, 3 runs (32 atoms): from 23 s (12 k-points, bands at 18 k-points) to 31 s (12 k-points, bands at 39 k-points) on 16 vCPUs, summing to 80 s.", "Our DFT code, HSE06 single point with band energies (32 atoms, 6 k-points, bands at 2 k-points): 4.2 min on 32 vCPUs (Intel Xeon).", "Our DFT code, r²SCAN DFPT Γ-point phonons, permittivity and Born charges with their ground state (32 atoms, 18 k-points, further k-points of its own for the field's response): 8.1 min on 16 vCPUs (Intel Xeon).", "pydefect, finite-size charge corrections, 26 runs: 2 to 5 s each on 4 vCPUs (AMD EPYC), summing to 78 s.", "Its runs, timed or not, include those on the perfect crystal, and any on an element, but not those behind its hull of competing phases."]}}